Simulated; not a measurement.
{"material": "amorphous SiO₂/largely crystalline HfO₂ with an oxide layer of 75% Al and 25% Ti", "family": "dipole layers between amorphous silica and largely crystalline hafnia", "design": {"dopant": "Al", "codopant": "Ti", "share": 25}, "added_cations_1e14_per_cm2": {"Al": 5.44, "Ti": 1.81}, "method": "Learned potentials made this structure. NEP89 quenched the two films, and PET-MAD relaxed them, and then, with every mass set to 25 u, melted the middle of the stack at 5000 K, held it at 3200 K for 4.5 ps, cooled it to 1400 K in 9 ps and then to 100 K, and relaxed it. r²SCAN at 500 eV (PAW, Γ point, dipole correction) then relaxed it for up to 12 steps, towards 0.12 eV/Å. Atoms tagged 0 stayed where the potentials put them, and those tagged 2 moved as one body. The undoped stacks' and crystalline oxides' values were calculated beforehand in the DFT code, with the same PAW files. A threshold shift is the vacuum step of a blank, which is the same stack with a layer of HfO₂, less this stack's.", "check_against_measurements": "This method missed its check: for six elements, differences between mean shifts were 0.32 V off, where 0.25 was allowed and predicting no change gives 0.44. That supports a large change's direction, and not its size. The other quantities are unchecked. Measured with Al alone, in other stacks: +40 mV for each 10¹⁴/cm² (Suarez-Segovia et al., IEEE Electron Device Letters), and +0.12 V for 0.56 nm of its oxide (Zheng et al., IEEE Transactions on Electron Devices, 2022). Measured with Ti alone, in other stacks: about +0.25 V for 1 nm of its oxide (Maeng et al., Applied Physics Letters 96, 082905, 2010).", "limits": "There is no silicon channel, gate metal or fixed charge, and the layer was put at the interface by hand. The potentials have no explicit long-range electrostatics. PET-MAD's energies favour large dipoles more than r²SCAN's do, so it probably exaggerates differences between layers. The slab's free faces can set its gap. The melt's height is fixed by an assumed volume for each oxide, which the added thickness mostly repeats.", "note": "This is one small glass. Its step scatters from glass to glass by 0.6 to 1.2 V, depending on the layer, so only the mean of many is a prediction. A state's shares are as the DFT code divides it among the atoms, and another division would give other shares.", "zero_of_the_shifts": "The blank only adds HfO₂ to HfO₂, which should shift nothing, yet its vacuum step lies 0.26 ± 0.05 V from that of the stack with no layer, for an unknown cause. So the zero of these shifts is unsure by about that much, and those from the blank were mostly more negative than the measured ones.", "threshold_shift_of_all_cells_V": {"mean": 0.167, "standard_error": 0.069, "cells": 128, "mean_from_the_stack_with_no_layer": 0.431}, "r2SCAN": {"vacuum_step_hafnia_less_silica_eV": -1.772, "slab_gap_eV": 3.887, "highest_filled_state_shares": {"Si": 0.0, "O": 0.94, "Hf": 0.0, "Ti": 0.01, "Al": 0.04}, "lowest_empty_state_shares": {"Si": 0.0, "O": 0.21, "Hf": 0.01, "Ti": 0.77, "Al": 0.01}, "threshold_shift_V": 0.167, "largest_force_left_eV_per_angstrom": 0.069, "dopants": {"Al": {"effective_coordination_number": 3.98, "oxygen_bond_angstrom": 1.763, "share_of_its_oxygens_on_Si": 0.43, "share_of_its_oxygens_on_Hf": 0.38}, "Ti": {"effective_coordination_number": 3.51, "oxygen_bond_angstrom": 1.814, "share_of_its_oxygens_on_Si": 0.17, "share_of_its_oxygens_on_Hf": 0.33}}, "Si_O_Si_bridges": 43, "oxygens_on_one_Si": 10, "O_O_bonds": 0}, "structure_from_the_learned_potentials": {"cell_angstrom": [10.5, 10.5, 29.0], "elements": "Si Si O O Si O O Si O Si Si Si O O O O Si Si O O O O Si O O O O O Si O Si O O O O O Si O Si O Si O O O O O O O O O Si O Si Si Si Si O Si O O O O O Si Si O O O O O O Si O Hf O Hf O O O O O O O O O Hf O Hf Hf O O O O O O Hf Hf O Hf Hf O O O O O O Hf Hf O Hf Hf Hf O O Hf O Hf O O Hf O Hf O O Hf Hf O Hf O O O O O O Hf O O O O Hf O Hf O O O O Ti O O O O O O Al O Ti Al O O Al Al Al O O Al", "tags": "011000010001101000101101010110100101011010111000000101110001111011010101222121111121211212211212111121122221112122212222222212112221112211221111111111111111111111111", "positions_angstrom": [[4.136, 7.156, 6.601], [7.71, 9.941, 12.234], [7.669, 2.825, 11.472], [8.192, 3.64, 8.919], [0.783, 10.255, 6.253], [3.46, 0.611, 9.285], [5.888, 6.121, 8.82], [3.969, 6.361, 11.898], [10.328, 5.417, 8.198], [1.398, 2.364, 6.747], [1.23, 7.497, 6.172], [4.737, 7.637, 14.435], [9.217, 10.167, 11.568], [1.045, 3.868, 6.323], [2.744, 2.727, 10.517], [9.166, 0.664, 9.118], [3.33, 0.616, 7.678], [4.938, 7.411, 9.216], [4.738, 6.42, 13.317], [4.761, 0.127, 7.138], [5.509, 2.854, 13.124], [6.126, 7.485, 15.221], [5.347, 4.935, 7.798], [3.146, 0.475, 12.029], [4.253, 4.158, 8.707], [4.531, 9.034, 13.716], [7.31, 9.97, 7.354], [1.105, 6.314, 10.256], [9.283, 8.574, 11.026], [4.71, 5.647, 6.482], [8.672, 3.574, 10.469], [0.608, 2.029, 8.128], [0.932, 1.259, 5.618], [1.096, 0.668, 10.347], [3.703, 7.352, 8.16], [4.009, 4.865, 11.281], [5.804, 9.42, 7.422], [5.316, 2.584, 10.557], [9.144, 5.325, 12.795], [8.168, 1.87, 6.973], [10.494, 1.516, 9.546], [9.794, 10.191, 6.849], [7.796, 9.567, 13.893], [6.586, 0.574, 12.004], [2.494, 6.913, 12.32], [0.265, 6.257, 5.729], [1.03, 7.616, 7.802], [5.348, 8.243, 6.354], [2.071, 10.156, 7.271], [5.714, 8.797, 8.926], [7.937, 3.423, 7.346], [10.077, 2.782, 10.457], [8.584, 0.428, 7.596], [2.656, 1.078, 10.638], [4.078, 3.603, 10.245], [1.001, 6.729, 11.821], [6.418, 3.913, 7.169], [10.377, 4.962, 6.636], [2.784, 7.264, 5.744], [4.519, 7.366, 10.76], [10.458, 7.95, 11.983], [8.873, 5.014, 11.213], [8.464, 1.661, 14.469], [0.256, 6.779, 8.967], [6.239, 2.19, 11.845], [7.667, 8.454, 11.474], [2.973, 2.084, 7.048], [9.606, 7.848, 9.58], [0.846, 8.879, 5.402], [0.337, 5.577, 12.8], [8.918, 4.305, 6.391], [8.155, 0.262, 15.146], [3.593, 0.295, 23.534], [10.213, 7.293, 22.07], [6.079, 2.043, 21.77], [8.494, 5.453, 19.421], [6.076, 5.542, 21.778], [4.735, 7.295, 19.913], [6.896, 0.333, 16.157], [4.769, 9.013, 17.901], [4.584, 5.74, 17.751], [2.118, 9.736, 14.705], [0.828, 9.041, 21.778], [0.064, 3.516, 15.942], [0.825, 5.544, 21.784], [0.712, 7.071, 18.251], [9.534, 10.252, 15.809], [2.3, 2.044, 23.162], [6.022, 0.138, 17.922], [8.841, 3.792, 23.539], [8.802, 2.048, 21.575], [7.473, 0.449, 19.31], [4.41, 4.072, 15.868], [3.555, 2.05, 21.578], [9.976, 0.23, 19.942], [10.212, 3.793, 22.067], [3.517, 2.098, 19.388], [10.007, 5.457, 18.053], [0.702, 3.674, 18.088], [8.664, 2.056, 19.527], [6.078, 9.042, 21.775], [0.881, 7.7, 16.289], [9.948, 3.769, 19.911], [3.553, 9.041, 21.582], [3.591, 3.792, 23.537], [8.799, 5.542, 21.582], [2.299, 5.542, 23.167], [3.401, 9.114, 19.424], [7.118, 5.675, 17.895], [8.603, 8.991, 19.481], [2.298, 9.041, 23.166], [0.854, 0.357, 18.336], [8.841, 0.296, 23.529], [8.84, 7.293, 23.54], [7.548, 9.041, 23.163], [9.946, 7.268, 19.911], [10.216, 0.293, 22.062], [6.4, 3.792, 23.588], [3.55, 5.542, 21.58], [7.55, 2.044, 23.159], [3.59, 7.292, 23.535], [4.966, 0.294, 22.064], [6.402, 0.295, 23.588], [1.15, 3.791, 23.594], [3.373, 5.47, 19.459], [7.548, 5.542, 23.165], [9.304, 4.114, 13.849], [6.036, 3.927, 17.491], [1.153, 0.294, 23.588], [1.15, 7.295, 23.598], [6.4, 7.293, 23.591], [9.983, 1.96, 18.025], [4.714, 0.274, 19.852], [2.242, 7.313, 19.508], [4.962, 3.792, 22.063], [8.802, 9.039, 21.58], [4.678, 3.867, 19.855], [7.276, 8.89, 17.966], [0.828, 2.045, 21.775], [4.962, 7.291, 22.064], [2.214, 9.395, 17.652], [6.045, 7.323, 18.311], [7.43, 3.581, 19.165], [2.167, 3.797, 19.59], [5.111, 2.051, 17.959], [2.078, 5.438, 17.692], [4.097, 2.891, 14.348], [2.327, 3.183, 13.792], [8.74, 7.507, 15.84], [7.445, 7.244, 19.822], [3.592, 7.338, 15.647], [4.03, 1.212, 14.694], [2.002, 5.348, 15.154], [3.359, 5.551, 16.315], [10.107, 8.975, 18.05], [0.975, 4.232, 14.381], [3.372, 10.361, 13.685], [2.196, 0.307, 19.783], [7.449, 3.5, 16.281], [9.879, 8.644, 16.261], [7.706, 7.607, 14.525], [8.84, 3.163, 15.277], [2.042, 2.0, 17.872], [8.216, 6.497, 13.294], [2.336, 8.651, 15.978]]}, "structure_after_r2SCAN": {"cell_angstrom": [10.5, 10.5, 29.0], "elements": "Si Si O O Si O O Si O Si Si Si O O O O Si Si O O O O Si O O O O O Si O Si O O O O O Si O Si O Si O O O O O O O O O Si O Si Si Si Si O Si O O O O O Si Si O O O O O O Si O Hf O Hf O O O O O O O O O Hf O Hf Hf O O O O O O Hf Hf O Hf Hf O O O O O O Hf Hf O Hf Hf Hf O O Hf O Hf O O Hf O Hf O O Hf Hf O Hf O O O O O O Hf O O O O Hf O Hf O O O O Ti O O O O O O Al O Ti Al O O Al Al Al O O Al", "tags": "011000010001101000101101010110100101011010111000000101110001111011010101222121111121211212211212111121122221112122212222222212112221112211221111111111111111111111111", "positions_angstrom": [[4.136, 7.156, 6.601], [7.718, 9.859, 12.111], [7.688, 2.782, 11.429], [8.192, 3.64, 8.919], [0.783, 10.255, 6.253], [3.46, 0.611, 9.285], [5.888, 6.121, 8.82], [4.028, 6.294, 11.859], [10.328, 5.417, 8.198], [1.398, 2.364, 6.747], [1.23, 7.497, 6.172], [4.89, 7.516, 14.329], [9.24, 10.106, 11.513], [1.045, 3.868, 6.323], [2.758, 2.702, 10.525], [9.166, 0.664, 9.118], [3.33, 0.616, 7.678], [4.938, 7.411, 9.216], [4.907, 6.32, 13.211], [4.761, 0.127, 7.138], [5.515, 2.685, 13.016], [6.243, 7.353, 15.189], [5.347, 4.935, 7.798], [3.243, 0.413, 11.959], [4.253, 4.158, 8.707], [4.703, 8.928, 13.639], [7.31, 9.97, 7.354], [1.182, 6.341, 10.215], [9.322, 8.518, 10.997], [4.71, 5.647, 6.482], [8.699, 3.534, 10.436], [0.608, 2.029, 8.128], [0.932, 1.259, 5.618], [1.106, 0.639, 10.349], [3.703, 7.352, 8.16], [4.048, 4.802, 11.265], [5.804, 9.42, 7.422], [5.346, 2.527, 10.451], [9.206, 5.268, 12.678], [8.168, 1.87, 6.973], [10.51, 1.49, 9.538], [9.794, 10.191, 6.849], [7.835, 9.425, 13.751], [6.599, 0.48, 11.857], [2.564, 6.846, 12.33], [0.265, 6.257, 5.729], [1.03, 7.616, 7.802], [5.348, 8.243, 6.354], [2.071, 10.156, 7.271], [5.714, 8.797, 8.926], [7.937, 3.423, 7.346], [10.106, 2.75, 10.458], [8.584, 0.428, 7.596], [2.664, 1.055, 10.625], [4.098, 3.555, 10.213], [1.076, 6.714, 11.784], [6.418, 3.913, 7.169], [10.377, 4.962, 6.636], [2.784, 7.264, 5.744], [4.521, 7.353, 10.754], [10.518, 7.926, 11.952], [8.918, 4.994, 11.105], [8.664, 1.487, 14.161], [0.256, 6.779, 8.967], [6.267, 2.097, 11.722], [7.692, 8.376, 11.368], [2.973, 2.084, 7.048], [9.614, 7.819, 9.555], [0.846, 8.879, 5.402], [0.388, 5.527, 12.689], [8.918, 4.305, 6.391], [8.346, 0.129, 14.911], [3.82, 0.068, 23.156], [10.44, 7.066, 21.692], [6.306, 1.817, 21.392], [8.68, 5.233, 19.054], [6.304, 5.316, 21.399], [4.96, 7.077, 19.529], [7.129, 0.266, 15.945], [4.941, 8.819, 17.534], [4.761, 5.544, 17.396], [2.174, 9.51, 14.424], [1.055, 8.814, 21.4], [0.207, 3.327, 15.654], [1.053, 5.317, 21.405], [0.896, 6.849, 17.912], [9.735, 10.071, 15.502], [2.527, 1.817, 22.784], [6.198, -0.066, 17.653], [9.069, 3.565, 23.161], [9.03, 1.822, 21.196], [7.674, 0.223, 19.028], [4.505, 3.833, 15.64], [3.782, 1.823, 21.2], [10.198, 0.023, 19.576], [10.44, 3.566, 21.689], [3.695, 1.878, 19.023], [10.184, 5.238, 17.697], [0.888, 3.451, 17.76], [8.86, 1.832, 19.163], [6.305, 8.815, 21.397], [1.01, 7.449, 15.937], [10.169, 3.531, 19.542], [3.781, 8.814, 21.203], [3.818, 3.566, 23.158], [9.027, 5.315, 21.204], [2.526, 5.315, 22.789], [3.6, 8.877, 19.06], [7.29, 5.436, 17.551], [8.793, 8.784, 19.121], [2.526, 8.815, 22.787], [1.048, 0.144, 17.981], [9.069, 0.069, 23.151], [9.067, 7.066, 23.162], [7.775, 8.814, 22.785], [10.154, 7.048, 19.552], [10.443, 0.066, 21.684], [6.628, 3.565, 23.21], [3.777, 5.315, 21.202], [7.777, 1.817, 22.781], [3.817, 7.065, 23.157], [5.193, 0.067, 21.686], [6.63, 0.068, 23.21], [1.377, 3.564, 23.216], [3.584, 5.264, 19.103], [7.775, 5.315, 22.787], [9.369, 4.008, 13.653], [6.17, 3.709, 17.211], [1.38, 0.067, 23.21], [1.377, 7.068, 23.22], [6.627, 7.067, 23.213], [10.162, 1.733, 17.649], [4.928, 0.038, 19.504], [2.443, 7.09, 19.16], [5.189, 3.566, 21.685], [9.029, 8.812, 21.202], [4.909, 3.666, 19.461], [7.454, 8.721, 17.624], [1.055, 1.818, 21.397], [5.19, 7.064, 21.686], [2.365, 9.136, 17.326], [6.254, 7.122, 17.887], [7.632, 3.36, 18.844], [2.386, 3.576, 19.239], [5.271, 1.825, 17.638], [2.248, 5.219, 17.363], [4.096, 2.654, 14.195], [2.332, 2.874, 13.564], [8.869, 7.337, 15.646], [7.66, 7.033, 19.415], [3.704, 7.142, 15.441], [4.097, 0.996, 14.643], [2.196, 5.123, 14.81], [3.503, 5.334, 16.011], [10.297, 8.765, 17.712], [1.079, 4.035, 14.108], [3.48, 10.209, 13.55], [2.415, 0.095, 19.41], [7.579, 3.25, 16.007], [10.059, 8.455, 15.939], [7.786, 7.52, 14.39], [8.976, 2.974, 15.018], [2.227, 1.787, 17.511], [8.249, 6.419, 13.155], [2.444, 8.42, 15.67]]}, "run_times": ["melt and quench of 2 cells with the learned potential PET-MAD, 64 runs (165 atoms): 2,324 to 6,083 s each on 4 vCPUs (AMD EPYC, Intel Xeon).", "r²SCAN relaxation, 128 runs (165 atoms): 109 to 715 s each on 16 vCPUs (AMD EPYC, Intel Xeon).", "HSE06 single point, 4 runs (165 atoms): 461 to 932 s each on 16 vCPUs (AMD EPYC, Intel Xeon)."]}